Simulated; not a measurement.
{"formula": "Na2MgCoF7", "space_group": "Imma", "property": "band gap", "method": {"name": "HSE06, without phonons or spin–orbit coupling", "program": "dft", "known_error": "In our tests on 44 magnetic insulators of 3d metals, HSE06 missed the measured gap, mostly an edge of absorption, by 0.7 eV on average, and was usually too wide."}, "notes": ["Excitations within a partly filled d shell can absorb light far below this gap.", "Coordinates of k are in the reciprocal axes of the conventional cell.", "The remaining notes are on the crystal's structure and ground state.", "r²SCAN+U can choose the wrong magnetic order, or give one to a crystal that really has none."], "values": {"band_gap_eV": 4.33, "gap_type": "direct", "valence_top_at": "Γ", "conduction_bottom_at": "Γ", "least_direct_gap_eV": 4.33, "sizes_of_the_largest_moments_within_atomic_spheres_μB": {"Co": 3.23, "F": 0.11}}, "structure": {"cell": {"a": 7.167, "b": 10.204, "c": 7.337}, "sites": [["Na", "4a", 0, 0, 0], ["Na", "4c", 0.25, 0.25, 0.25], ["Mg", "4d", 0.25, 0.25, 0.75], ["Co", "4b", 0, 0, 0.5], ["F", "4e", 0, 0.25, 0.8443], ["F", "8h", 0, 0.0919, 0.2721], ["F", "16j", 0.2005, 0.1163, 0.5622]], "relaxed_in": "r²SCAN+U (U = 2.3 eV on Co)", "starting_structure": "a guess, made by putting other elements into another crystal's structure, and relaxing or resizing it with learned potentials"}, "ground_state": {"method": "r²SCAN+U", "program": "dft", "energy_above_hull_meV_per_atom": 6, "band_gap_eV": 2.68, "magnetic_order": "antiferromagnetic"}, "notes_on_the_results": {"notes": ["The conduction bands are as low at the zone-boundary point k = (0.5, 0, 0.5), to within 0.01 eV."]}, "run_times": {"this_property": ["HSE06 single point with band energies (22 atoms, 3×3×3 k-mesh, bands at 6 k-points, spin-polarised): 2.7 min on 16 vCPUs (Intel Xeon)."]}}